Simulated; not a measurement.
{"formula": "Cs3La2TbS6", "space_group": "C2/m", "property": "band gap", "method": {"name": "HSE06, without phonons or spin–orbit coupling", "program": "our DFT code", "known_error": "In our tests on six semiconductors with 4f electrons in the core, HSE06's gap was narrower than the measured one, mostly an edge of absorption, by 0.35 eV on average and by up to 0.6."}, "notes": ["HSE06's band edges were sought on its k-mesh, at points where the ground state's bands lie at or near their edges, and where its own levels pointed to a narrower gap. So a place that symmetry doesn't fix is usually taken from those bands, and is only rough.", "Real 4f levels can lie within the gap, and absorb light below it.", "Coordinates of k are in the reciprocal axes of the conventional cell.", "The remaining notes are on the crystal's structure and ground state.", "Tb is calculated as trivalent, with its 4f electrons held in the core, so their moment and levels are left out. Its PAW file is pslibrary's, regenerated with an added f projector that was set by agreement with VASP."], "structure": {"cell": {"a": 7.328, "b": 12.692, "c": 8.395, "beta": 106.93}, "sites": [["Cs", "2a", 0, 0, 0], ["Cs", "4g", 0, 0.3318, 0], ["La", "4h", 0, 0.1665, 0.5], ["Tb", "2d", 0, 0.5, 0.5], ["S", "4i", 0.2411, 0, 0.6879], ["S", "8j", 0.2231, 0.3392, 0.6869]], "relaxed_in": "r²SCAN+rVV10", "starting_structure": "a calculated one from the Alexandria database"}, "values": {"band_gap_eV": 3.22, "gap_type": "indirect", "valence_top_at": "Γ", "conduction_bottom_at": "zone-boundary point k = (0, 1, 0)", "least_direct_gap_eV": 3.39, "least_direct_gap_at": "near k = (0.5, 0.39, −0.5)"}, "ground_state": {"method": "r²SCAN+rVV10", "program": "our DFT code", "energy_above_hull_meV_per_atom": 8, "band_gap_eV": 2.65, "magnetic_order_without_4f_moments": "none"}, "run_times": {"this_property": ["Our DFT code, HSE06 single point with band energies (12 atoms, 30 k-points, bands at 7 k-points): 7.0 min on 16 vCPUs (Intel Xeon)."]}}